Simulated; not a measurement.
{"formula": "BaMgZn2Si2", "space_group": "P-3m1", "property": "orbital make-up of the electronic states", "method": {"name": "r²SCAN, with Löwdin's projections of the states", "program": "our DFT code", "known_error": "In our tests on 61 crystals, our DFT code and VASP agreed within 0.05 eV on a centre and 1 point on a share nine times in ten, but another choice of orbitals often changes a share by 10 to 60% of itself, and typically moves a centre by 0.1 eV, or by 0.3 for an early metal's d and 0.7 for a metal's p."}, "notes": ["Our DFT code projects the states on free atoms' orbitals, made orthogonal by Löwdin's method, and our own script averages over energy, so counts and shares are approximate.", "A shell's centre is the mean energy of the middle 80% of its filled states, over all its element's atoms, and its marks are the means around their 10% and 90% points. Its count includes its share of the bonds, so a formally empty shell has one too.", "In our tests against measurement (in arXiv:1505.05245 and arXiv:2007.11150), r²SCAN put the d states of Zn and Cd 1.6 to 3.2 eV too high.", "Energies are from the Fermi level, and states are counted down to −17 eV. A shell may have gaps between its marks, so its centre is a mean and needn't be a level. Weight in a distant band can pull a mark far out, and the centre too.", "Densities of states are of both spins, and are converged to about 5%, except beside narrow peaks and in dips. Those at the Fermi level are averaged over about 0.1 eV, so beside a steep edge they take in its tail.", "The rest of the states lies in shells that aren't named, such as most elements' outer s, or in no orbital, as between the atoms. Most metals' empty p shells aren't projected on, so their neighbours' counts and shares take in part of that weight.", "The empty d shell of Ba is projected on for the shares, and not for the counts.", "The d shell of Ba is wide enough to take in part of the neighbours' states, so its weight at the Fermi level can be too high.", "These states are calculated without spin–orbit coupling, which would split Ba 5p."], "structure": {"cell": {"a": 4.252, "c": 8.154}, "sites": [["Ba", "1a", 0, 0, 0], ["Mg", "1b", 0, 0, 0.5], ["Zn", "2d", "1/3", "2/3", 0.3221], ["Si", "2d", "1/3", "2/3", 0.7151]], "relaxed_in": "r²SCAN", "starting_structure": "a calculated one from the Alexandria database"}, "values": {"filled_shells": {"Ba 5p": {"electrons_per_atom": 6.0, "centre_eV": -13.76, "lower_mark_eV": -14.0, "upper_mark_eV": -13.0}, "Zn 3d": {"electrons_per_atom": 10.0, "centre_eV": -7.9, "lower_mark_eV": -8.2, "upper_mark_eV": -7.5}, "Si 3p": {"electrons_per_atom": 4.2, "centre_eV": -2.65, "lower_mark_eV": -6.2, "upper_mark_eV": -0.7}}, "states_at_the_fermi_level_per_eV_per_atom": 0.17, "mean_states_per_eV_per_atom_in_ranges_from_the_fermi_level": {"−1.5 to 0 eV": 0.36, "−0.3 to 0 eV": 0.13, "0 to 0.3 eV": 0.17, "0 to 1.5 eV": 0.36}, "shares_at_the_fermi_level_percent": {"Si 3p": 48, "Ba 5d": 25, "Zn 3d": 2, "the rest": 26}, "states_at_the_fermi_level_per_eV_per_atom_of_its_element": {"Ba 5d": 0.25, "Zn 3d": 0.01, "Si 3p": 0.24}}, "ground_state": {"method": "r²SCAN", "program": "our DFT code", "energy_above_hull_meV_per_atom": 52, "magnetic_order": "none"}, "notes_on_the_results": {"notes": ["Within 1.5 eV of the Fermi level the density of states, per eV and atom and averaged over about 0.1 eV, is highest (0.71) at the upper end of that range. Within 1.5 eV of the Fermi level it is lowest (0.12) at −0.15 eV."]}, "run_times": {"this_property": ["Our DFT code, r²SCAN single point with density of states, 2 runs (6 atoms, 500 k-points, 2,592-point k-mesh for the density of states): 9 to 12 s each on 16 vCPUs (AMD EPYC).", "Of these, the runs added for the analysis of the shells (methods run: r²SCAN) used 2.4 vCPU-minutes.", "Of these, the runs added for the analysis of the Fermi level (methods run: r²SCAN) used 3.2 vCPU-minutes.", "A calculation may also rest on runs that weren't added for it."]}}